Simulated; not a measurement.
{"formula": "KTl2Rh3F12", "space_group": "R-3m", "property": "refractive index and optical absorption", "method": {"name": "r²SCAN by independent particles, moved to HSE06's gap, without excitons, local fields, phonons or spin–orbit coupling", "program": "dft"}, "notes": ["If this gap lies between the filled and the empty d levels of Rh, excitations within that shell can absorb light far below it.", "The onsets share the error of HSE06's gap. In our tests on 13 compounds of Ru, Rh or Os without moments, to which it gave under 2.3 eV, HSE06's gap was always wider than the measured one, by 0.35 eV on average.", "In our tests on five halides of Tl or Pb, HSE06's gap with the coupling was 0.4 to 1.0 eV narrower than the measured one.", "The remaining notes are on the crystal's structure and ground state.", "In our tests on compounds of Rh, Ir, Pd, Pt or Au with oxygen or a halogen, the gap in r²SCAN was typically 30 to 50% narrower than HSE06's, which may itself be too wide."], "caution": "Some of these results are doubtful; see the notes after them.", "values": {"refractive_index_at_long_wavelengths": 1.81, "electronic_permittivity": 3.28, "refractive_index_at_589_nm": 1.87, "refractive_index_at_589_nm_by_polarisation": {"across c": 1.88, "along c": 1.84}, "birefringence_at_long_wavelengths": 0.012, "birefringence_at_589_nm": 0.04, "abbe_number": 16, "onset_of_direct_absorption_at_1_per_μm_eV": 3.41, "onset_above_band_gap_eV": 0.19, "onset_of_direct_absorption_at_10_per_μm_eV": 3.81, "direct_absorption_at_589_nm_per_μm": 0, "efficiency_of_an_ideal_solar_cell_0.5_μm_thick_by_direct_absorption_percent": 1.7}, "structure": {"cell": {"a": 7.364, "c": 18.226}, "sites": [["K", "3a", 0, 0, 0], ["Tl", "6c", 0, 0, 0.3716], ["Rh", "9d", 0.5, 0, 0.5], ["F", "18h", 0.1328, 0.8672, 0.1438], ["F", "18h", 0.1398, 0.8602, 0.7271]], "relaxed_in": "r²SCAN", "starting_structure": "a calculated one from the Alexandria database"}, "ground_state": {"method": "r²SCAN", "program": "dft", "energy_above_hull_meV_per_atom": 3, "magnetic_order": "none"}, "notes_on_the_results": {"notes": ["The shift to HSE06's gap, of 1.78 eV, is probably set by d or f levels. It would then be false for the other transitions, and this spectrum far from the real one.", "Every transition is moved up by 1.78 eV, which makes the least direct gap 3.25 eV, as in HSE06. The band gap in HSE06 is 3.22 eV, and without phonons nothing is absorbed between the two.", "The transition across r²SCAN's least direct gap, at Γ, is forbidden or nearly so: its Kane energy 2|p|²/m is under 0.01 eV. The first transition at that point whose mean Kane energy is 1 eV or more lies 1.92 eV higher.", "Up to 10 eV, the mean ε₂, smoothed by 0.1 eV, has peaks of 2.2 at 4.1 eV, 1.9 at 4.8 eV, 1.9 at 6.2 eV and 5.4 at 8.7 eV.", "The shift exceeds the gap that it corrects, so the strength of the absorption near the edge is uncertain. If p, d or f levels of Tl form a band edge, spin–orbit coupling mixes them, which can brighten a weak or forbidden transition, though not one that parity forbids.", "Spin–orbit coupling, which is left out, narrows the least direct gap by 0.11 eV, and may move the onsets by as much."], "on_the_method": {"known_error": "In our test on pyrite, in which so large a shift was set by d levels, this method put the edge of absorption over 1 eV too high."}}, "run_times": {"this_property": ["HSE06 single point (18 atoms, 4×4×4 k-mesh): 29 s on 16 vCPUs (Intel Xeon).", "r²SCAN single point with independent-particle optics (18 atoms, 4×4×4 k-mesh, 159 bands, k·p interpolation between the k-points): 96 s on 4 vCPUs (Intel Xeon).", "r²SCAN single point with independent-particle optics (18 atoms, 4×4×4 k-mesh, 1 k-point for the optics, 40 empty bands): 36 s on 4 vCPUs (Intel Xeon).", "Together these used 17 vCPU-minutes."]}}